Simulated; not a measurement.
{"formula": "Sr3AlV2O9", "space_group": "P-3m1", "property": "magnetocrystalline anisotropy and orbital moments", "method": {"name": "r²SCAN with spin–orbit coupling, by second variation with a local stand-in for r²SCAN's exchange–correlation kernel in the spins' response", "program": "dft", "known_error": "On 20 ferromagnetic metals in our tests, given their measured structures and orders, it had the measured easy direction for 15 and the anisotropy constant within a factor of two for 10, but another order can reverse its sign."}, "notes": ["These values belong to the calculated collinear order, which may well not be the real one, and another order would have others.", "The finest k-mesh has 2,304 points, with 99 empty bands and a smearing of 0.1 eV.", "An element's sites are numbered as they come in the structure.", "The remaining notes are on the crystal's structure and ground state.", "r²SCAN+U can choose the wrong magnetic order, or give one to a crystal that really has none.", "A U can give moments to a compound with one d electron that really has none, as it does the metal SrVO₃, and VO₂, whose ions really pair."], "caution": "The crystal's structure or ground state is in some doubt; see the notes after the results.", "structure": {"cell": {"a": 5.385, "c": 6.611}, "sites": [["Sr", "1a", 0, 0, 0], ["Sr", "2d", "1/3", "2/3", 0.3324], ["Al", "1b", 0, 0, 0.5], ["V", "2d", "1/3", "2/3", 0.8253], ["O", "3e", 0.5, 0, 0], ["O", "6i", 0.1671, 0.8329, 0.6671]], "relaxed_in": "r²SCAN+U (U = 1 eV on V)", "starting_structure": "a calculated one from the Alexandria database"}, "values": {"anisotropy_constant_MJ_per_m3": null}, "ground_state": {"method": "r²SCAN+U", "program": "dft", "energy_above_hull_meV_per_atom": 56, "magnetic_order": "ferromagnetic", "kind_of_order_is_decided_in_this_method": false}, "notes_on_the_results": {"notes": ["None of the figures below is given as a value, since it is an oxide or a halide that comes out as a metal, which is often false and then spoils the anisotropy.", "Spin–orbit coupling is added to the collinear state by second variation. In r²SCAN the spin moments within atomic spheres are V 0.44, O1 −0.03 μB. This calculation leaves out the U, so its moments and gap differ from the ground state's. The net spin moment gives μ₀M = 0.07 T.", "The spins come out lying in the plane at right angles to c. Along c they cost 0.0033 meV per magnetic atom more, so K = −0.0064 MJ/m³, to within about 0.0014 from the k-points and their smearing.", "Orbital moments within atomic spheres, in second variation, with the spins along c and then along a, and positive where parallel to the atom's spin: V −0.014 and −0.016 μB.", "The remaining notes are on the crystal's structure and ground state.", "The magnetic order is undecided, since the lowest states are too close to rank with confidence.", "The V ions lie on a symmetry axis and, by a rough count from the net moment, may have their d level partly filled, and no run started from a Jahn–Teller distortion that alternates from ion to ion. So r²SCAN+U could have missed a gap that needs such a distortion, or an order of the orbitals or charges.", "The ground state's Fermi level lies about 0.5 eV above a gap of about 1.0 eV, with 1 electron between them for every 15 atoms.", "The crystal comes out as a metal with its U, which suits insulators: a U favours moments, and an order of charges or orbitals that would open a gap can be missed."]}, "run_times": {"this_property": ["r²SCAN single point with force-theorem magnetic anisotropy, 2 runs (15 atoms, 288 k-points, spin-polarised): 25 s and 77 s (2,304-point k-mesh for the non-self-consistent bands) on 16 vCPUs (AMD EPYC).", "pymatgen, Ewald sums of magnetic dipoles: 1 s on 4 vCPUs (Intel Xeon).", "Together these used 27 vCPU-minutes."]}}